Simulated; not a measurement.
{"formula": "ZnO", "space_group": "P6_3mc", "property": "a dopant's or impurity's charge states, levels and formation energy", "of": {"defect": "interstitial Ar"}, "series": ["Guests between the atoms in ZnO (P6_3mc)", "Ar between the atoms in different crystals"], "results": {"r²SCAN": {"method": {"name": "r²SCAN supercell at one k-point, searched from several starting structures in PBEsol, corrected for its size, and set against HSE06's band edges, with the energies of the states that are stable or nearly so from a larger supercell of 140 atoms", "program": "VASP 6.6.1 for the supercells and the alignment of the band edges, and our DFT code for the host's permittivities, gap in HSE06 and competing phases, with our own scripts for the search, the relaxations and the size correction", "known_error": "As it's run here, against 10 measured levels of interstitials (all in Si or Ge), this method was 0.08 eV off on average, or 7% of the gap (18% at worst), where guessing mid-gap is 27% off. Any that it didn't find in the gap (2) count as at its edge. That passed our mark. The tests of the method as it's run here weren't blind: the calculation, and our rules for which values count, were refined after results on those cases had been seen, though nothing was fitted to them. Formation energies were checked only for 8 interstitial 3d metals in Si, and were 0.43 eV (16%) from measured ones on average, and mostly too low.", "formation_energies": "They are VASP's, all lowered by 0.10 eV, which is our DFT code's difference from it on single points at a charge of 0, each with its own elements. That is because VASP's PAW files here are lighter."}, "values": {"host_band_gap_in_HSE06_eV": 2.54, "stable_charges": [0], "further_charges_may_be_stable": true, "transition_levels": [], "formation_energy_with_fermi_level_at_valence_band_top_eV": {"0": 5.21}, "formation_energy_with_fermi_level_in_mid_gap_eV": 5.21, "growth_for_these_energies": {"favours_the_defect": "most", "chemical_potentials_from_elements_at_0_K_eV": {"Ar": 0.0}, "in_equilibrium_with": ["elemental Ar"]}}, "bader_charges": {"method": "Bader's partition of r²SCAN's density in our DFT code, on VASP's structures and spins, in units of e. They are usually much smaller than formal charges.", "by_the_cell's_charge": {"0": {"guest": -0.04, "nearest_neighbours": [{"element": "Zn", "count": 3, "mean_charge": 1.29, "in_the_perfect_crystal": 1.29}, {"element": "O", "count": 3, "mean_charge": -1.28, "in_the_perfect_crystal": -1.29}]}}}, "second_code": {"method": "Our DFT code repeated the stable states in r²SCAN as single points on VASP's structures and spins, with its own PAW files and its own energies of the elements. It then searched each for a lower electronic state, with the spin free and the atoms held. The structures, the band edges, any change in a larger supercell and any hydrogen-like estimate are taken from the first calculation, so those aren't checked.", "formation_energy_from_the_elements_in_mid_gap": {"VASP_eV": 5.31, "dft_eV": 5.21, "difference_as_percent": -2.0}, "search_by_charge": {"0": "It found no state more than 0.05 eV lower."}}}, "HSE06": {"method": {"name": "HSE06 supercell at one k-point, with the atoms relaxed from where r²SCAN left them after a search in PBEsol, and corrected for its size, with r²SCAN's changes of energy in a larger supercell of 140 atoms", "program": "Our DFT code, after the semilocal runs in VASP 6.6.1, with our own scripts for the search, the relaxations and the size correction", "known_error": "As it's run here, against 9 measured levels of interstitials (all in Si or Ge), this method was 0.13 eV off on average, or 12% of the gap (28% at worst), where guessing mid-gap is 26% off. Any that it didn't find in the gap (2) count as at its edge. That missed our pass mark, since it lacked over a fifth of the levels. It gave no value for 1 more. The tests of the method as it's run here weren't blind: the calculation, and our rules for which values count, were refined after results on those cases had been seen, though nothing was fitted to them."}, "values": {"host_band_gap_eV": 2.54, "stable_charges": [1, 0], "transition_levels": [{"charges": "+1/0", "above_valence_band_eV": 0.64, "below_conduction_band_eV": 1.9}], "capture_of_a_carrier": {"charge_before": 1, "captures": "electron", "zero_phonon_line_eV": 1.9, "relaxation_energy_eV": 0.91, "mean_phonon_energy_meV": 52, "huang_rhys_factor": 17.3, "classical_barrier_to_nonradiative_capture_eV": 0.28, "emission_peak_if_radiative_eV": 1.0, "emission_width_at_300_K_eV": 0.59}}}, "DD-RSH-CAM": {"method": {"name": "DD-RSH-CAM supercell at one k-point, with the atoms relaxed from where r²SCAN left them after a search in PBEsol, and corrected for its size, with r²SCAN's changes of energy in a larger supercell of 140 atoms", "program": "Our DFT code, after the semilocal runs in VASP 6.6.1, with our own scripts for the search, the relaxations and the size correction", "known_error": "As it's run here, against 9 measured levels of interstitials (all in Si or Ge), this method was 0.23 eV off on average, or 20% of the gap (54% at worst), and mostly too high, where guessing mid-gap is 26% off. Any that it didn't find in the gap (2) count as at its edge. That missed our pass mark, since it lacked over a fifth of the levels. It gave no value for 1 more. The tests of the method as it's run here weren't blind: the calculation, and our rules for which values count, were refined after results on those cases had been seen, though nothing was fitted to them."}, "values": {"host_band_gap_eV": 3.94, "stable_charges": [1, 0], "transition_levels": [{"charges": "+1/0", "above_valence_band_eV": 1.73, "below_conduction_band_eV": 2.21}], "capture_of_a_carrier": {"charge_before": 1, "captures": "electron", "zero_phonon_line_eV": 2.21, "relaxation_energy_eV": 1.25, "mean_phonon_energy_meV": 54, "huang_rhys_factor": 23.0, "classical_barrier_to_nonradiative_capture_eV": 0.18, "emission_peak_if_radiative_eV": 0.96, "emission_width_at_300_K_eV": 0.69}}}}, "agreement": "The functionals r²SCAN, HSE06 and DD-RSH-CAM disagree on whether this defect can turn positive (a donor level): in r²SCAN it is stable at a charge of 0; in HSE06 and DD-RSH-CAM at +1 and 0. A level counts here however deep it is, and needn't dope the crystal. In r²SCAN a state at a disputed charge isn't counted, so that difference may not be real. Further charges may be stable in r²SCAN. The one level that can be compared is (+1/0): HSE06 and DD-RSH-CAM put it 25% and 44% of the way up their gaps, and differ by 19% of the gap. These results aren't independent: the hybrids start from r²SCAN's structures and spins, or from each other's, and try no other charge, and r²SCAN takes HSE06's band edges.", "formation_energy_from_the_elements_in_mid_gap": {"about": "The guest comes from its element at 0 K, and any atom that it replaces returns to its own, so no compound limits their chemical potentials. The Fermi level is in the middle of HSE06's gap, and each method has its own lowest charge there. The elements have r²SCAN's structures and magnetic orders in each method, but for weak moments and moves worth under 0.05 eV, and any change that r²SCAN found in a larger supercell is added in each. Unless it's noted otherwise, the r²SCAN and rev-vdW-DF2 values are VASP's, shifted by our DFT code's difference from it on single points in r²SCAN. The HSE06 value comes from the same code and supercells as its levels, with no dispersion forces. The rev-vdW-DF2 value comes from single points in VASP on r²SCAN's structures and spins, at each charge within 0.5 eV of the lowest in r²SCAN. HSE06's and rev-vdW-DF2's formation energies haven't been checked against measurements.", "r²SCAN": {"program": "VASP, shifted towards our DFT code", "charge": 0, "energy_eV": 5.21}, "HSE06": {"program": "our DFT code", "charge": 0, "energy_eV": 5.66, "by_charge_with_fermi_level_at_valence_band_top_eV": {"+1": 5.02, "0": 5.66}}, "rev-vdW-DF2": {"program": "VASP, shifted towards our DFT code", "charge": 0, "energy_eV": 5.21}, "agreement": {"on_the_sign": "they agree", "spread_eV": 0.45, "spread_as_percent_of_the_mean_size": 8}}, "explaining_quantities": {"about": "These are for the first supercell, and the charges that came out stable, except those whose energy is only an estimate. Each functional relaxes from the last one's structure, and stops once it's predicted to gain under 8 meV more (16 in r²SCAN, after its first step), so distances may be a few hundredths of an Å off its own minimum, or still the last one's. One k-point can split bonds that should be equal, by as much as 6% for a soft centre in a narrow gap, and so a splitting of that size doesn't show a real distortion. A guest's move off its site may be false too. Orbitals are Kohn–Sham ones at the supercell's one k-point, which misses the band edges, and count from that functional's own valence-band top with no correction for the cell's charge, so they aren't transition levels. The nearest atoms needn't all be bonded.", "host_band_edges_on_r²SCAN's_structure_with_the_mean_potentials_aligned": {"r²SCAN": {"valence_band_top_eV": 0.0, "conduction_band_bottom_eV": 1.23}, "HSE06": {"valence_band_top_eV": -0.91, "conduction_band_bottom_eV": 1.63}}, "host_static_permittivity_in_r²SCAN_principal_values": [8.8, 8.8, 9.7], "r²SCAN": {"moments_and_shares": "within VASP's atomic spheres", "by_charge": {"0": {"nearest_atoms_Å": {"Zn": [2.25, 2.69, 2.69], "O": [2.33, 2.68, 2.68]}, "largest_move_of_a_host_atom_Å": 1.28, "the_cell's_moment_μB": 0, "highest_filled_orbital": {"eV": 0.21, "percent_on_the_guest": 5}, "lowest_empty_orbital": {"eV": 2.19, "percent_on_the_guest": 0}}}}, "HSE06": {"moments_and_shares": "Hirshfeld's and Voronoi's, in our DFT code", "by_charge": {"+1": {"nearest_atoms_Å": {"O": [2.18, 2.71, 2.72], "Zn": [2.26]}, "largest_move_of_a_host_atom_Å": 1.23, "the_cell's_moment_μB": 1, "moment_on_the_guest_μB": 0.09, "highest_filled_orbital": {"eV": -0.15, "percent_on_the_guest": 0}, "lowest_empty_orbital": {"eV": 1.62, "percent_on_the_guest": 9}}, "0": {"nearest_atoms_Å": {"Zn": [2.23, 2.69, 2.7], "O": [2.34, 2.65, 2.65]}, "largest_move_of_a_host_atom_Å": 1.26, "the_cell's_moment_μB": 0, "highest_filled_orbital": {"eV": 0.24, "percent_on_the_guest": 5}, "lowest_empty_orbital": {"eV": 3.47, "percent_on_the_guest": 1}}}}, "DD-RSH-CAM": {"moments_and_shares": "Hirshfeld's and Voronoi's, in our DFT code", "by_charge": {"+1": {"nearest_atoms_Å": {"O": [2.12, 2.72, 2.73], "Zn": [2.25]}, "largest_move_of_a_host_atom_Å": 1.21, "the_cell's_moment_μB": 1, "moment_on_the_guest_μB": 0.1, "highest_filled_orbital": {"eV": -0.18, "percent_on_the_guest": 0}, "lowest_empty_orbital": {"eV": 3.89, "percent_on_the_guest": 10}}, "0": {"nearest_atoms_Å": {"Zn": [2.24, 2.67, 2.67], "O": [2.31, 2.66, 2.66]}, "largest_move_of_a_host_atom_Å": 1.26, "the_cell's_moment_μB": 0, "highest_filled_orbital": {"eV": 0.29, "percent_on_the_guest": 7}, "lowest_empty_orbital": {"eV": 4.88, "percent_on_the_guest": 1}}}}}, "structure": {"host": {"relaxed_in": "r²SCAN", "relaxed_by": "our DFT code", "cell": {"a": 3.235, "c": 5.212}, "sites": [["Zn", "2b", "1/3", "2/3", 0], ["O", "2b", "1/3", "2/3", 0.3796]], "starting_structure": "a measured one from the Crystallography Open Database"}, "defect_in_r²SCAN": {"supercell_vectors_Å": [[9.706, 0.0, 0.0], [4.853, 8.406, 0.0], [0.0, 0.0, 10.423]], "the_16_nearest_atoms_from_the_guest_by_charge_Å": {"0": [["Zn", -0.32, -0.18, -2.22], ["O", -0.38, -0.21, 2.29], ["O", 1.4, -1.21, -1.93], ["O", -0.36, 1.83, -1.93], ["Zn", 1.33, -1.19, 2.01], ["Zn", -0.37, 1.76, 2.0], ["O", -2.0, -1.14, -1.8], ["O", 2.81, -0.25, 1.04], ["O", 1.18, 2.58, 1.03], ["Zn", 2.85, -0.25, -0.98], ["Zn", 1.2, 2.61, -0.98], ["Zn", -2.04, -1.17, 1.96], ["Zn", 1.27, -2.92, -0.97], ["O", 1.25, -2.92, 1.03], ["Zn", -1.9, 2.57, -0.97], ["O", -1.91, 2.56, 1.03]]}}}, "notes": {"on all the methods": ["Charges from +2 to −2 were calculated, in a supercell of 72 atoms whose images lie 9.7 Å apart. There, at one mean-value k-point, away from Γ, VASP relaxed 40 defect structures with PBEsol, and then, with r²SCAN, the best at each charge that the defect held. A relaxation stops, often at its first step in the second functional, once it is predicted to gain under 4 meV more in the first or 8 meV in the second (16 after its first step), and that gain is counted. One that runs out of steps may have up to 50 meV left. The size correction (after Kumagai and Oba) uses a static permittivity of 8.8 to 9.7 by axis. Of the structures in PBEsol, 24 began from random places, at charges of +1 and 0. Where PBEsol left other forms near the best there, the lowest few were relaxed in r²SCAN too. Last, one in PBEsol began from the best structure of a nearby charge. That stage, with its finds carried to nearby charges, lowered the first supercell's own state by 0.33 eV at +1 and 0.98 eV at 0. Since the first supercell's size can decide between close structures, two more of them, at a charge of 0, were relaxed in r²SCAN in a larger one too. No clearly lower state came of that.", "Only its likeliest places and some random ones were calculated, so a lower one may have been missed.", "A guest that takes a host atom's site, and leaves that atom between the others, can count as this defect too, but the search often misses such forms. The values aren't compared with those of the two as separate defects, which may cost less.", "Only the nearest neighbours are listed, so longer bonds may be left out.", "Every value leaves out spin–orbit coupling, which in r²SCAN narrows the host's gap by 0.02 eV (2%).", "The host was relaxed with its symmetry kept. On a coarser k-mesh that both codes took, VASP's gap with the supercell's PAW files differs from our DFT code's in HSE06 by −0.058 eV (−2.3%), and in DD-RSH-CAM by −0.083 eV (−2.1%). The conduction-band bottom is set by our DFT code's gap, so depths below it from VASP's cells would change by as much against VASP's own.", "DD-RSH-CAM's share of exact exchange comes from the electronic permittivity in r²SCAN, and wasn't made self-consistent. Fitted to the screening in the random-phase approximation on r²SCAN's bands, its inverse range is 1.40 Å⁻¹.", "The search can still miss a lower structure. In 91 settled defects of a random sample, twelve further random starting structures at each charge that they held lowered the least energy at some Fermi level by over 0.1 eV in 11, in r²SCAN's first supercell. The median of those falls was 0.4 eV (17% of the gap), and the largest 1.9 eV. Counting unstable charges too, 27 of 424 states fell by over 0.1 eV. This record's values include no such further random structures.", "At a charge of +1, the stage with random starts replaced the search's earlier state, for a gain of under 0.5 eV. That earlier state didn't go on to any larger supercell or hybrid, where it could be the lower. ", "To scale any error here, 0.1 eV is 3.9% of this crystal's gap in HSE06. The tests and other runs of ours that the methods' notes cite mostly used earlier builds of the programs."], "on r²SCAN": ["Aligned by the mean electrostatic potential, HSE06's valence-band top lies 0.92 eV below r²SCAN's, and its conduction-band bottom 0.40 eV above r²SCAN's, whose gap is 1.23 eV with the supercell's settings. Unless it is said below, a deep level stays put while those edges move, so its depth changes by that edge's shift.", "With r²SCAN, VASP also relaxed the states that are stable or nearly so in a larger supercell, of 140 atoms whose images lie 12.4 Å apart, and corrected them likewise. That changed their energies by +0.02 eV at 0. The results include those changes, while the structures are the first cell's. Any other charge takes the change of the nearest one that was repeated. Counting from the valence-band top, the first cell alone gave no level in the gap.", "The defect is neutral at every Fermi level, with no level in the gap.", "At a charge of 0, it has 3 Zn at 2.25 to 2.69 Å and 3 O at 2.33 to 2.68 Å, and one Zn atom has moved 1.3 Å away from it.", "These further numbers aren't settled. A state at a charge of +1 isn't counted, since a carrier is too loosely held for this method to be trusted on its energy. If it is counted, then by r²SCAN's own states, at +2, +1 and 0, (+1/0) lies 0.02 eV above the valence-band top. A carrier in a wide orbital is counted from its band edge there, and moves with it from r²SCAN to HSE06. The energy of so spread a hole depends on the cell. At its one k-point, the perfect crystal's highest filled level lies 0.11 eV below the valence-band top.", "With the Fermi level at the valence-band top, the formation energy is 7.11 eV at a charge of +2. By these runs that charge is never stable, and in a larger cell the defect may not keep it.", "HSE06 often makes so wide a gap too narrow, by a few tenths of an eV or, in the widest, by over 2 eV, so levels may lie further from one edge or both than is given, and one just inside the true gap may be missed. The edges' error also passes into the formation energies of charged states, and of those with a shallow or localised carrier.", "The chemical potentials rest on energies at 0 K in r²SCAN, by our DFT code, of the elements, the host and any competing phases, each relaxed within its symmetry and searched for lower magnetic states in small cells. Those phases were picked from lists of known and predicted crystals by earlier calculations and learned potentials' estimates, so one may have been missed. Unmeasured cells that seem to be only the host with a little of the guest weren't counted."], "on HSE06": ["Where this defect is positive, the Ar atom itself probably stays neutral, and the carriers lie mostly on the host's atoms, so those levels aren't Ar's own. It wasn't tested whether the same distortion would hold them without the Ar, and no barrier to it was calculated.", "Our DFT code then relaxed the perfect cell and three of the defect's structures in HSE06, on the same lattice. The perfect cell's atoms moved by up to 0.01 Å, which gained 0.00 eV, and the defect's structures were given the same moves beforehand. The valence-band top and the gap of 2.54 eV are HSE06's by our DFT code for the crystal's own cell, whose atoms were relaxed likewise, but on a k-mesh and with its symmetry kept. That hardly changed the gap.", "At each structure's end our DFT code searched for a lower electronic state, with the net spin free. The atoms were held in that search, so it can miss a state that is lower only once they have moved. For the states that count it found none more than 0.03 eV lower.", "With r²SCAN, VASP also relaxed the states that are stable or nearly so in a larger supercell, of 140 atoms whose images lie 12.4 Å apart, and corrected them likewise. That changed their energies by +0.02 eV at 0. HSE06 wasn't run in that cell, and its energies at those charges are given the same changes. Any other charge takes the change of the nearest one that was repeated.", "As the Fermi level rises through the gap, the defect's charge goes from +1 to 0. (+1/0) lies 0.64 eV above the valence-band top and 1.90 eV below the conduction-band bottom. No negative state was found to be stable in the gap.", "Counting from the valence-band top, the study from r²SCAN's energies, in the same gap, has no level in the gap.", "At a charge of 0, it has 3 Zn at 2.23 to 2.70 Å and 3 O at 2.34 to 2.65 Å, and one O atom has moved 1.3 Å away from it. At a charge of +1, with one unpaired electron and 59% of the atoms' spin on one O, it has 1 O at 2.18 Å and 1 Zn at 2.26 Å, and one Zn atom has moved 1.2 Å away from it.", "The defect's own relaxation in HSE06 gained 0.74 eV at +2, 0.09 eV at +1 and 0.02 eV at 0.", "At a charge of +1 the defect can capture an electron from the conduction-band bottom, which frees 1.90 eV. The atoms then move, by 3.4 amu^½ Å in mass-weighted distance, and give 0.91 eV to phonons, so the emission peaks at 1.00 eV. Of that relaxation, 0.23 eV is the correction for the cell's size, mostly for the ions' polarisation beyond it. The motion and its forces are only those within the cell. By the forces that set off that motion, the phonons' mean energy is 52 meV, and so the Huang–Rhys factor is 17. That makes the band 0.51 eV wide at half its height in the cold, and 0.59 eV at 300 K. The two states' parabolas cross 0.28 eV up, which is the classical barrier to capture without light. Any error in HSE06's gap passes into these energies. Stiff modes rule the phonons' mean energy, so the Huang–Rhys factor is a lower bound. This hybrid's light, as it's calculated here, wasn't checked against measurement.", "HSE06 often makes so wide a gap too narrow, by a few tenths of an eV or, in the widest, by over 2 eV, so levels may lie further from one edge or both than is given, and one just inside the true gap may be missed.", "The search can miss holes that are trapped on separate anions, and the hybrid was given a further start for them only where its notes say so, on one choice of atoms. So a state with several holes may lie lower than any here, by some tenths of an eV or more, which would move or add levels on the valence band's side."], "on DD-RSH-CAM": ["Where this defect is positive, the Ar atom itself probably stays neutral, and the carriers lie mostly on the host's atoms, so those levels aren't Ar's own. It wasn't tested whether the same distortion would hold them without the Ar, and no barrier to it was calculated.", "Our DFT code then relaxed the perfect cell and three of the defect's structures in DD-RSH-CAM, on the same lattice. The perfect cell's atoms moved by up to 0.01 Å, which gained 0.01 eV, and the defect's structures were given the same moves beforehand. The valence-band top and the gap of 3.94 eV are DD-RSH-CAM's by our DFT code for the crystal's own cell, whose atoms were relaxed likewise, but on a k-mesh and with its symmetry kept. That hardly changed the gap. DD-RSH-CAM's share of exact exchange falls from 100% at short range to 23% at long range, which is the inverse of the crystal's electronic permittivity, and is half way between at 0.3 Å.", "At each structure's end our DFT code searched for a lower electronic state, with the net spin free. The atoms were held in that search, so it can miss a state that is lower only once they have moved. For the states that count it found none more than 0.03 eV lower.", "With r²SCAN, VASP also relaxed the states that are stable or nearly so in a larger supercell, of 140 atoms whose images lie 12.4 Å apart, and corrected them likewise. That changed their energies by +0.02 eV at 0. DD-RSH-CAM wasn't run in that cell, and its energies at those charges are given the same changes. Any other charge takes the change of the nearest one that was repeated.", "As the Fermi level rises through the gap, the defect's charge goes from +1 to 0. (+1/0) lies 1.73 eV above the valence-band top and 2.21 eV below the conduction-band bottom. No negative state was found to be stable in the gap.", "Counting from the valence-band top, the study from r²SCAN's energies, in HSE06's gap of 2.5 eV, has no level in the gap.", "At a charge of 0, it has 3 Zn at 2.24 to 2.67 Å and 3 O at 2.31 to 2.66 Å, and one Zn atom has moved 1.3 Å away from it. At a charge of +1, with one unpaired electron and 72% of the atoms' spin on one O, it has 1 O at 2.12 Å and 1 Zn at 2.25 Å, and one Zn atom has moved 1.2 Å away from it.", "At a charge of +2 it can rearrange, but the best such structure that was found misses being stable by 0.71 eV where it comes nearest: it has 1 O at 1.69 Å, and one Zn atom has moved 1.3 Å away from it.", "The defect's own relaxation in DD-RSH-CAM gained 1.66 eV at +2, 0.31 eV at +1 and 0.04 eV at 0.", "At a charge of +1 the defect can capture an electron from the conduction-band bottom, which frees 2.21 eV. The atoms then move, by 3.6 amu^½ Å in mass-weighted distance, and give 1.25 eV to phonons, so the emission peaks at 0.96 eV. Of that relaxation, 0.25 eV is the correction for the cell's size, mostly for the ions' polarisation beyond it. The motion and its forces are only those within the cell. By the forces that set off that motion, the phonons' mean energy is 54 meV, and so the Huang–Rhys factor is 23. That makes the band 0.61 eV wide at half its height in the cold, and 0.69 eV at 300 K. The two states' parabolas cross 0.18 eV up, which is the classical barrier to capture without light. Any error in DD-RSH-CAM's gap passes into these energies. Stiff modes rule the phonons' mean energy, so the Huang–Rhys factor is a lower bound. This hybrid's light, as it's calculated here, wasn't checked against measurement.", "In our tests on oxides of Zn, Cd or main-group metals, DD-RSH-CAM's gap was usually wider than the measured one, in nine of them by 0.7 eV on average. So this gap may be too wide, and levels may lie nearer one edge or both than is given.", "The search can miss holes that are trapped on separate anions, and the hybrid was given a further start for them only where its notes say so, on one choice of atoms. So a state with several holes may lie lower than any here, by some tenths of an eV or more, which would move or add levels on the valence band's side."]}, "run_times": ["HSE06 single point, with a search for lower states, in our DFT code (72 atoms): 217 s on 8 vCPUs (AMD EPYC).", "HSE06 relaxation, with a search for lower states, in our DFT code, 2 runs (72 to 73 atoms): 137 to 614 s each on 8 vCPUs (AMD EPYC, Intel Xeon).", "HSE06 band edges of the host in our DFT code (4 atoms): 7 s on 16 vCPUs (AMD EPYC).", "HSE06 relaxation of the host's own cell in our DFT code (4 atoms): 24 s on 8 vCPUs (Intel Xeon).", "HSE06 band edges of the host in our DFT code (4 atoms): 31 s on 8 vCPUs (Intel Xeon).", "HSE06 relaxation, with a search for lower states, in our DFT code, 2 runs (73 atoms): 14 to 27 s each on one H100.", "HSE06 relaxation, with a search for lower states, in our DFT code (73 atoms): 21 s on one H200.", "DD-RSH-CAM single point, with a search for lower states, in our DFT code (72 atoms): 311 s on 8 vCPUs (AMD EPYC).", "DD-RSH-CAM relaxation, with a search for lower states, in our DFT code, 2 runs (72 to 73 atoms): 222 to 541 s each on 8 vCPUs (AMD EPYC).", "DD-RSH-CAM band edges of the host in our DFT code (4 atoms): 9 s on 16 vCPUs (AMD EPYC).", "DD-RSH-CAM relaxation of the host's own cell in our DFT code (4 atoms): 46 s on 8 vCPUs (Intel Xeon).", "DD-RSH-CAM band edges of the host in our DFT code (4 atoms): 44 s on 8 vCPUs (Intel Xeon).", "DD-RSH-CAM relaxation, with a search for lower states, in our DFT code, 2 runs (72 to 73 atoms): 16 to 37 s each on one H200.", "DD-RSH-CAM relaxation, with a search for lower states, in our DFT code, 2 runs (73 atoms): 21 to 33 s each on one H100.", "HSE06 single point, with a search for lower states, in our DFT code (73 atoms): 10 s on one H200.", "DD-RSH-CAM single point, with a search for lower states, in our DFT code (73 atoms): 12 s on one H100.", "HSE06 single point of a reference in our DFT code (1 atoms): 6 s on 8 vCPUs (AMD EPYC).", "r²SCAN single point, with a search for lower states, in our DFT code, 2 runs (72 to 73 atoms): 30 to 57 s each on 8 vCPUs (AMD EPYC, Intel Xeon).", "r²SCAN single point of a reference in our DFT code (1 atoms): 6 s on 8 vCPUs (Intel Xeon)."]}